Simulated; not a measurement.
{"formula": "MgSO4·H2O", "space_group": "C2/c", "property": "point defect", "of": {"defect": "N on O's site", "site": ["O", "8f", 0.1972, 0.477, 0.8466]}, "method": {"name": "HSE06 supercell at one k-point, with the atoms held where r²SCAN left them after a search in PBEsol, and corrected for its size", "program": "VASP 6.6.1, with our DFT code for the band gap and the permittivities, and pydefect 0.10.1 for the correction"}, "notes": ["Only the nearest neighbours are listed, so longer bonds may be left out.", "The remaining notes are on the crystal's structure and ground state.", "The gap in r²SCAN is typically 20 to 30% too narrow, by our tests."], "caution": "Some of these results are doubtful; see the notes after them.", "structure": {"cell": {"a": 6.783, "b": 7.775, "c": 7.507, "beta": 116.09}, "sites": [["Mg", "4c", 0.25, 0.25, 0], ["H", "8f", 0.0875, 0.0439, 0.7057], ["S", "4e", 0, 0.4113, 0.25], ["O", "4e", 0, 0.8812, 0.25], ["O", "8f", 0.0259, 0.3037, 0.1013], ["O", "8f", 0.1972, 0.477, 0.8466]], "relaxed_in": "r²SCAN", "starting_structure": "a measured one from the Crystallography Open Database"}, "values": {"host_band_gap_eV": 7.67, "stable_charges": [0, -1], "further_charges_may_be_stable": true, "transition_levels": [{"charges": "0/-1", "above_valence_band_eV": 2.5, "below_conduction_band_eV": 5.17}]}, "ground_state": {"method": "r²SCAN", "program": "our DFT code", "energy_above_hull_meV_per_atom": 0, "magnetic_order": "none"}, "notes_on_the_results": {"notes": ["Charges from +1 to −1 were calculated, in a supercell of 90 atoms whose images lie 10.3 Å apart. There, at one mean-value k-point, away from Γ, VASP relaxed eleven defect structures with PBEsol, and then, with r²SCAN, the best at each charge that the defect held. A relaxation stops, often at its first step in the second functional, once it is predicted to gain under 4 meV more in the first or 8 meV in the second, and that gain is counted. One that runs out of steps may have up to 50 meV left. The size correction (after Kumagai and Oba) uses a static permittivity of 4.5 to 7.8 by axis. Of three sites it is on the one that is lowest at a charge of −1, by 0.27 and 0.83 eV in PBEsol. Its other charges were started only there, and on another site its levels may differ.", "VASP then ran HSE06 on three of the defect's structures and on the perfect cell, with the atoms held. Those are the states that were stable in r²SCAN or might become so, and the hybrid hasn't tested any other charge. The valence-band top is the perfect cell's highest level, moved by r²SCAN's step from its k-point to the true top, and the gap of 7.7 eV is HSE06's by our DFT code.", "The study in r²SCAN has these doubts. At a charge of +1, but for the move of the valence-band top to HSE06's, holes are bound hardly more deeply than in the perfect crystal, if at all, and may lie on the host. So that charge isn't counted. Whether a charge more positive than 0 is stable isn't known, since that turns on an energy that this method can't give. The hybrid ran only on its structures, so a level beside a charge of +1 isn't settled here either.", "As the Fermi level rises through the gap, the defect's charge goes from 0 to −1. (0/−1) lies 2.50 eV above the valence-band top and 5.17 eV below the conduction-band bottom. No positive state was found to be stable in the gap (though the crossing (+1/0) lies only 0.21 eV inside the valence band).", "Counting from the valence-band top, the study from r²SCAN's energies, in the same gap, has (+1/0) at 0.19 eV; (0/−1) at 2.58 eV. Not all of that study's levels are settled.", "At a charge of −1, it has 1 H at 1.05 Å, 1 S at 1.52 Å and 1 Mg at 2.04 Å, where O had 1 S at 1.49 Å, 1 H at 1.75 Å and 1 Mg at 2.05 Å. At a charge of 0, with one unpaired electron and 78% of the atoms' spin on one N, it has 1 H at 1.54 Å, 1 S at 1.59 Å and 1 Mg at 2.13 Å, where O had 1 S at 1.49 Å, 1 H at 1.75 Å and 1 Mg at 2.05 Å.", "At a charge of +1, HSE06 leaves a force of 1.7 eV/Å, net of any in the perfect cell, on an atom of a localised state that misses being stable by 0.21 eV, so that state might gain up to some tenths of an eV by relaxing.", "HSE06 often makes so wide a gap too narrow, by a few tenths of an eV or, in the widest, by over 2 eV, so levels may lie further from one edge or both than is given, and one just inside the true gap may be missed."], "on_the_method": {"known_error": "Only two deep acceptors' levels were checked, which were 0.06 and 0.13 eV deeper than measured."}}, "run_times": {"this_property": ["Our DFT code, r²SCAN single point (18 atoms, 63 k-points): 14 s on 4 vCPUs (Intel Xeon).", "Our DFT code, HSE06 single point (18 atoms, 30 k-points): 28 s on 16 vCPUs (Intel Xeon).", "Our DFT code, r²SCAN single point with band energies (18 atoms, 135 k-points, bands at 4 k-points): 21 s on 4 vCPUs (Intel Xeon).", "Our DFT code, r²SCAN DFPT Γ-point phonons, permittivity and Born charges with their ground state (18 atoms, 63 k-points, further k-points of its own for the field's response): 24 s on 16 vCPUs (AMD EPYC).", "pydefect, finite-size charge corrections, 12 runs: 2 to 4 s each on 4 vCPUs, summing to 32 s.", "Its runs, timed or not, include those on the perfect crystal, and the semilocal search for the defect's structures."]}}